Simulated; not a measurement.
{"formula": "Ag2Cd3Cl8", "space_group": "C2/m", "property": "refractive index and optical absorption", "method": {"name": "r²SCAN+rVV10 by independent particles, moved to HSE06's gap, without excitons, local fields, phonons or spin–orbit coupling", "program": "dft", "known_error": "In our tests on 54 crystals with direct gaps over 1.2 eV, it missed the refractive index measured below the gap by 3% on average, while Abbe numbers were about a quarter too high, and absorption near the edge was often only half the measured."}, "notes": ["The onsets share the error of HSE06's gap. In our tests on 80 compounds of Cu or Ag, HSE06 missed the measured gap by 0.35 eV on average, and was usually too narrow.", "The remaining notes are on the crystal's structure and ground state.", "r²SCAN+rVV10 puts Cu's and Ag's filled d levels too high, so such a compound's gap is typically 1 to 2 eV too narrow, and can close."], "structure": {"cell": {"a": 12.588, "b": 7.905, "c": 6.826, "beta": 112.28}, "sites": [["Ag", "4i", 0.3727, 0, 0.9148], ["Cd", "2a", 0, 0, 0], ["Cd", "4h", 0, 0.2515, 0.5], ["Cl", "4i", 0.1251, 0, 0.7531], ["Cl", "4i", 0.3709, 0, 0.2818], ["Cl", "8j", 0.1214, 0.2263, 0.2675]], "relaxed_in": "r²SCAN+rVV10", "starting_structure": "a calculated one from the Alexandria database"}, "values": {"refractive_index_at_long_wavelengths": 1.88, "electronic_permittivity": 3.54, "refractive_index_at_589_nm": 1.92, "refractive_index_at_589_nm_by_polarisation": {"nearly perpendicular to the bc plane": 1.89, "along b": 1.93, "at 7° from c": 1.93}, "birefringence_at_long_wavelengths": 0.037, "birefringence_at_589_nm": 0.039, "abbe_number": 32, "onset_of_direct_absorption_at_1_per_μm_eV": 4.14, "onset_above_band_gap_eV": 0.27, "onset_of_direct_absorption_at_10_per_μm_eV": 5.31, "direct_absorption_at_589_nm_per_μm": 0, "efficiency_of_an_ideal_solar_cell_0.5_μm_thick_by_direct_absorption_percent": 0.0}, "ground_state": {"method": "r²SCAN+rVV10", "program": "dft", "energy_above_hull_meV_per_atom": 16, "magnetic_order": "none"}, "notes_on_the_results": {"notes": ["Every transition is moved up by 0.99 eV, which makes the least direct gap 3.91 eV, as in HSE06. The band gap in HSE06 is 3.87 eV, and without phonons nothing is absorbed between the two.", "The transition across r²SCAN+rVV10's least direct gap, at Γ, is weak: its Kane energy 2|p|²/m is 0.19 eV, as a mean over polarisations. That is summed over the 2 transitions within about 0.03 eV of the lowest. The first transition at that point whose mean Kane energy is 1 eV or more lies 0.12 eV higher.", "Some polarisation reaches 1 per μm at 4.05 eV, and at 4.65 eV all of them do, a spread of 0.60 eV. The first polarisation lies along b and the last nearly perpendicular to the bc plane, 90° apart.", "Up to 11 eV, the mean ε₂, smoothed by 0.1 eV, has peaks of 1.8 at 6.1 eV and 4.9 at 9.6 eV."]}, "run_times": {"this_property": ["HSE06 single point with band energies (13 atoms, 36 k-points, bands at 6 k-points): 25 s on 16 vCPUs (Intel Xeon 6975P-C).", "r²SCAN+rVV10 single point with independent-particle optics (13 atoms, 60 k-points, 135 bands, k·p interpolation between the k-points): 71 s on 4 vCPUs (AMD EPYC).", "r²SCAN+rVV10 single point with independent-particle optics (13 atoms, 60 k-points, 1 k-point for the optics, 26 empty bands): 31 s on 4 vCPUs (AMD EPYC).", "Together these used 13 vCPU-minutes."]}}